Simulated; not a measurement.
{"formula": "Cs2PoI6", "space_group": "Fm-3m", "property": "orbital make-up of the electronic states", "method": {"name": "r²SCAN+rVV10, with Löwdin's projections of the states", "program": "our DFT code", "known_error": "In our tests on 61 crystals, our DFT code and VASP agreed within 0.05 eV on a centre and 1 point on a share nine times in ten, but another choice of orbitals often changes a share by 10 to 60% of itself, and typically moves a centre by 0.1 eV, or by 0.3 for an early metal's d and 0.7 for a metal's p."}, "notes": ["Our DFT code projects the states on free atoms' orbitals, made orthogonal by Löwdin's method, and our own script averages over energy, so counts and shares are approximate.", "A shell's centre is the mean energy of the middle 80% of its filled states, over all its element's atoms, and its marks are the means around their 10% and 90% points. Its count includes its share of the bonds, so a formally empty shell has one too.", "Energies are from the valence-band top, and states are counted down to −17 eV. A shell may have gaps between its marks, so its centre is a mean and needn't be a level. Weight in a distant band can pull a mark far out, and the centre too.", "The shares of the highest filled and the lowest empty state are means over any states that are degenerate with them. Those within 0.3 eV can differ, since a flatter band nearby can outweigh that state.", "The rest of the states lies in shells that aren't named, such as most elements' outer s, or in no orbital, as between the atoms. Most metals' empty p shells aren't projected on, so their neighbours' counts and shares take in part of that weight.", "The empty d shell of Cs isn't projected on, so the other atoms' shares take in part of that weight.", "These states are calculated without spin–orbit coupling, which would split Cs 5p, I 5p and Po 6p.", "The remaining notes are on the crystal's structure and ground state.", "Nearly all the compounds of Po from which the hull is built are copies of like elements' compounds, so a missing competing phase is likelier than usual.", "Without spin–orbit coupling, the gap in r²SCAN+rVV10 of a compound of Pb, Bi or Po can be far wider than the real one, as it is in PbTe and Bi₂Te₃.", "With spin–orbit coupling a gap in r²SCAN+rVV10 is usually too narrow, so it needn't be nearer the real one than the gap without."], "values": {"filled_shells": {"Cs 5p": {"electrons_per_atom": 6.0, "centre_eV": -7.41, "lower_mark_eV": -7.4, "upper_mark_eV": -7.4}, "Po 6p": {"electrons_per_atom": 3.1, "centre_eV": null, "lower_mark_eV": null, "upper_mark_eV": -3.1}, "I 5p": {"electrons_per_atom": 5.4, "centre_eV": -1.19, "lower_mark_eV": -3.1, "upper_mark_eV": -0.3}}, "shares_within_0.3_eV_of_the_valence_band_top_percent": {"I 5p": 99, "the rest": 1}, "shares_within_0.3_eV_of_the_conduction_band_bottom_percent": {"Po 6p": 51, "I 5p": 41, "the rest": 8}, "shares_of_the_highest_filled_state_percent": {"I 5p": 100}, "shares_of_the_lowest_empty_state_percent": {"Po 6p": 54, "I 5p": 38, "the rest": 9}}, "structure": {"cell": {"a": 11.786}, "sites": [["Cs", "8c", 0.25, 0.25, 0.25], ["Po", "4a", 0, 0, 0], ["I", "24e", 0.2542, 0, 0]], "relaxed_in": "r²SCAN+rVV10", "starting_structure": "a calculated one from the Materials Cloud three-dimensional crystals database, as copied in the data set Massive Atomic Diversity"}, "ground_state": {"method": "r²SCAN+rVV10", "program": "our DFT code", "energy_above_hull_meV_per_atom": 0, "magnetic_order": "none"}, "notes_on_the_results": {"notes": ["Part of Po 6p lies far down, among the s bands, which pull its lower mark down to −9.6 eV, and can pull its centre too, which comes out at −4.17 eV, so neither is given as a value.", "The highest energy at which Cs 5p holds most of the states is −7.33 eV, and the next band begins 3.05 eV above that."]}, "run_times": {"this_property": ["Our DFT code, r²SCAN+rVV10 single point with density of states (9 atoms, 4×4×4 k-mesh, 8×8×8 k-mesh for the density of states): 13 s on 16 vCPUs (AMD EPYC)."]}}